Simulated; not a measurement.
{"formula": "Zn0.75Mg0.25O", "space_group": "P6_3mc", "property": "random alloy", "of": {"alloy": "Zn1-xMgxO", "x": 0.25}, "method": {"name": "r²SCAN on a special quasirandom cell of 120 atoms, at 0 K and without the entropy of mixing; the gap is HSE06's without spin–orbit coupling, self-consistent on one k-point, plus what a dense mesh adds in the end members, and with degenerate band edges averaged", "program": "The DFT code, and icet 4.0 for the arrangement", "known_error": "In our tests on 31 oxides and halides of Zn, Cd, Ga, In, Ge, Sn or Sb, HSE06's gap was nearly always narrower than the measured one, by 0.55 eV on average; in 15 alloys, mostly of tetrahedral semiconductors, its bowing was 0.2 eV off on average."}, "notes": ["The gap with spin–orbit coupling is HSE06's, less the 0.02 eV that the coupling takes from the end members' gaps in r²SCAN, in proportion.", "Among measured and predicted phases the hull is of ZnO (P6_3mc) and MgO (Fm-3m), and lies 29 meV per atom below the end members in this structure, from which the mixing energy is taken.", "The distances are means over each shared site's 4 nearest atoms.", "The formation energy is relative to hcp Zn, hcp Mg and O₂ molecules."], "caution": "Some of these results are doubtful; see the notes after them.", "structure": {"cell": {"a": 3.244, "c": 5.185}, "sites": [[{"Zn": 0.75, "Mg": 0.25}, "2b", "1/3", "2/3", 0], ["O", "2b", "1/3", "2/3", 0.382]], "relaxed_in": "r²SCAN", "starting_structure": "one between the relaxed ZnO and MgO, both begun in the structure of ZnO, which is a measured one from the Crystallography Open Database"}, "values": {"band_gap_eV": 3.1, "band_gap_with_spin_orbit_eV": 3.08, "gap_type": "direct", "valence_top_at": "Γ", "conduction_bottom_at": "Γ", "bowing_at_this_x_eV": 0.46, "end_members_gaps_in_this_structure_eV": {"ZnO": 2.53, "MgO": 5.15}, "mixing_energy_meV_per_atom": -3.0, "interaction_parameter_eV_per_shared_site": -0.032, "formation_energy_eV_per_atom": -1.945, "density_g_per_cm3": 5.0, "volume_Å3_per_atom": 11.81, "volume_above_vegards_law_percent": 0.0, "mean_nearest_neighbour_distances_Å": {"Zn–O": 1.98, "Mg–O": 1.97}}, "measured": ["Measured on Mg0.25Zn0.75O (alloy, wurtzite, P63mc): band gap 3.8 eV (film, 300 K, optical absorption).", "Measured on MgZn3O4 (alloy, P63mc): band gap 3.83 eV (film, optical absorption)."], "ground_state": {"method": "r²SCAN", "program": "dft", "energy_above_hull_meV_per_atom": 26}, "notes_on_the_results": {"notes": ["The structure is the supercell's average, in ZnO's symmetry, and the atoms lie up to 0.03 Å from its sites. A learned potential took the relaxation's first steps, and DFT finished it.", "Another structure of this formula, one from the Materials Project in space group Cm, lies 1 meV per atom below the crystal, which counts as a tie, and has nearly the same volume."]}, "run_times": {"this_property": ["r²SCAN single point, 7 runs (4 atoms): from 4 s (968 k-points) to 8 s (240 k-points) on 4 vCPUs, summing to 40 s.", "r²SCAN relaxation, 4 runs (4 atoms): from 4 s (245 k-points, 5 steps) to 5 s (144 k-points, 2 steps) on 4 vCPUs, summing to 19 s.", "r²SCAN relaxation (120 atoms, 2×2×2 k-mesh, 4 steps): 62 s on 16 vCPUs (AMD EPYC).", "r²SCAN single point with band energies, 6 runs (4 atoms): from 3 s (30 k-points, bands at 2 k-points) to 6 s (245 k-points, bands at 125 k-points) on 4 vCPUs, summing to 25 s.", "r²SCAN single point with band energies (120 atoms, 1 k-point, bands at 1 k-point): 14 s on 16 vCPUs (AMD EPYC).", "The learned potential PET-MAD, first guess at the structure, which DFT may not use (4 atoms): 16 s on 4 vCPUs (Intel Xeon).", "The learned potential PET-MAD, relaxations of the shaken end members, with the choice of their supercell (120 atoms): 40 s on 4 vCPUs (Intel Xeon).", "HSE06 single point with band energies, 4 runs (4 atoms, bands at 2 k-points): from 4 s (30 k-points) to 9 s (144 k-points) on 16 vCPUs (AMD EPYC), summing to 28 s.", "icet and the learned potential PET-MAD, search for a special quasirandom structure, and its relaxation to start DFT from (120 atoms): 54 s on 4 vCPUs (AMD EPYC).", "r²SCAN+SOC single point with band energies, 2 runs (4 atoms, 30 k-points, bands at 2 k-points): 7 s each on 4 vCPUs (AMD EPYC).", "HSE06 single point with unfolded bands (120 atoms, 1 k-point, bands at 1 k-point): 9.0 min on 16 vCPUs (AMD EPYC).", "Together these used 3.1 vCPU-hours.", "Its runs, timed or not, include those on its pure end members."]}}